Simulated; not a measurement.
{"formula": "HfFeCoSn", "space_group": "F-43m", "property": "magnetic ground state among collinear orders", "method": {"name": "r²SCAN", "program": "dft", "known_error": "On metals of V to Ni other than oxides and halides in our tests, it told rightly whether a magnet has a net moment or is an antiferromagnet in 82 of 96, made strong magnets' net moments 14% too large on average, and gave moments to 13 of 22 that have no magnetic order. Its competing phases and elements may have used any of our builds. Put on one zero, their energies agreed within 0.13 meV per atom in nine of ten, but about one magnetic run in fifty ended in another state."}, "notes": ["The moments are spins alone, and a site's is that within a sphere whose radius is about 0.4 of its atom's shortest bond.", "The values with spin–orbit coupling rest on a further run, with no atom moved and the spins started along c. All the others leave it out.", "r²SCAN puts the magnetic metals Cr, Fe and Co too low in energy beside many of their compounds, so one that has been made can seem unstable, most of all where that element is among its competing phases.", "Plain r²SCAN's moments in the antiferromagnetic metals that we tested were about right where the measured ones are large, but 1 to 2 μB too high where those are about 2 μB or less. Plain r²SCAN also gives moments, small or large, to many metals that have no magnetic order."], "caution": "Some of these results are doubtful; see the notes after them.", "values": {"magnetic_order": "antiferromagnetic", "kind_of_order_is_decided_in_this_method": true, "net_moment_μB_per_formula_unit": 0.0, "site_moments_μB": {"Fe": [1.75, -1.75], "Co": [1.29, -1.29]}, "with_spin_orbit": {"sizes_of_spin_moments_μB": {"Fe": 1.74, "Co": 1.29}}, "without_it_on_the_same_k_points": {"sizes_of_spin_moments_μB": {"Fe": 1.74, "Co": 1.29}}, "list_of_orders": [{"order": "the ground state's order (spins opposed in 1/3 of the Co–Fe pairs at 3.10 Å and all at 5.38 Å)", "energy_meV_per_magnetic_atom": -106}, {"order": "spins opposed in half of the Co–Fe pairs at 3.10 Å and half at 5.38 Å", "energy_meV_per_magnetic_atom": -62}, {"order": "spins opposed in half of the Co–Fe pairs at 3.10 Å and all at 5.38 Å (0.4 to 1.3 μB on Co)", "energy_meV_per_magnetic_atom": -53}, {"order": "spins opposed in 1/4 of the Co–Fe pairs at 3.10 Å and 1/4 at 5.38 Å (1.1 to 1.5 μB on Fe)", "energy_meV_per_magnetic_atom": -17.2}, {"order": "parallel spins (1.3 μB on Fe and 0.8 μB on Co)", "energy_meV_per_magnetic_atom": 0}]}, "structure": {"cell": {"a": 6.246}, "sites": [["Hf", "4a", 0, 0, 0], ["Fe", "4c", 0.25, 0.25, 0.25], ["Co", "4d", 0.75, 0.75, 0.75], ["Sn", "4b", 0.5, 0.5, 0.5]], "relaxed_in": "r²SCAN", "starting_structure": "a calculated one from the Open Quantum Materials Database"}, "ground_state": {"method": "r²SCAN", "program": "dft", "energy_above_hull_meV_per_atom": 76}, "notes_on_the_results": {"notes": ["By their coarse meshes of k-points, the list's energies can be several meV off.", "Spins are opposed in 1/3 of the Co–Fe pairs at 3.12 Å and in 2/3 of the Co–Co pairs at 4.42 Å. The spins form alternating (100) layers, 3.1 Å apart.", "This is the lowest state found from 15 collinear starts. The list's distances and energies, per Fe or Co atom, are from rougher runs with fewer k-points, on the structure relaxed from parallel spins. With the two compared states relaxed and with the full k-points, this state lies 122 meV per Fe or Co atom below parallel spins. The list leaves out further states, from −1.9 up.", "In its magnetic order, a distortion strains the crystal by up to 2.1%, which is averaged out in the structure that is given."]}}